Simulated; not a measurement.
{"formula": "Ca2MnPtO6", "space_group": "C2/m", "property": "magnetocrystalline anisotropy and orbital moments", "method": {"name": "r²SCAN with spin–orbit coupling, in the projected form, by second variation", "program": "dft", "known_error": "On insulators with first-row d³ or high-spin d⁵ ions in our tests, it missed the measured anisotropy by up to 0.35 meV per magnetic atom. On eight of those in the DFT code, second variation missed by up to 0.13 meV, which was half of that crystal's measured value, and gave the wrong sign for one with a tiny anisotropy. r²SCAN has no unique form for spins that can tilt. On 60 random magnets with small cells, in the DFT code but with older PAW data and coarser k-meshes, the spin–orbit part in its multicollinear form, which we trust less, differed from the projected form's by a median of 21%, and had the other sign for 6. In the projected form, second variation came within 10% of self-consistent runs for 56 of the 58 of those that had both."}, "notes": ["These values belong to the calculated collinear order, which may well not be the real one, and another order would have others.", "Spin–orbit coupling is added to the collinear state by second variation. In r²SCAN the spin moments within atomic spheres are Mn ±2.52 μB. This calculation leaves out the U, so its moments and gap differ from the ground state's. Without spin–orbit coupling, and on a rough k-mesh, the gap is about 0.7 eV.", "With so heavy an element, second variation can be a third off a self-consistent result.", "None of the insulators with first-row d³ or high-spin d⁵ ions that we set against measurement had a measured anisotropy over 0.3 meV per magnetic atom. Where the calculated one was larger, PBE and r²SCAN have differed by as much as a factor of two or three.", "The anisotropy is for 0 K, and includes the dipolar energy. We haven't tested the orbital moments against measurements.", "The remaining notes are on the crystal's structure and ground state.", "In our tests on oxides, the gap in r²SCAN with a U missed measured ones by 0.5 eV on average, and was about as often too wide as too narrow.", "r²SCAN+U can choose the wrong magnetic order, or give one to a crystal that really has none."], "caution": "The crystal's structure or ground state is in some doubt; see the notes after the results.", "values": {"anisotropy_constant_MJ_per_m3": 1.07, "anisotropy_energy_meV_per_magnetic_atom": 0.74, "easy_axis": "[−0.18 1 0.67]", "hard_axis": "[0.76 0.06 1]", "direction_is_clear_of_the_known_error": true, "orbital_moments_μB": {"spins along [−0.18 1 0.67]": {"Mn": 0.014}, "spins along [0.15 1 −0.91]": {"Mn": 0.014}}}, "structure": {"cell": {"a": 9.286, "b": 5.345, "c": 5.46, "beta": 125.33}, "sites": [["Ca", "4i", 0.2506, 0, 0.7642], ["Mn", "2a", 0, 0, 0], ["Pt", "2d", 0, 0.5, 0.5], ["O", "4i", 0.2419, 0, 0.3399], ["O", "8j", 0.0576, 0.2462, 0.8159]], "relaxed_in": "r²SCAN+U (U = 1.7 eV on Mn)", "starting_structure": "a calculated one from the Alexandria database"}, "ground_state": {"method": "r²SCAN+U", "program": "dft", "energy_above_hull_meV_per_atom": 69, "magnetic_order": "antiferromagnetic", "kind_of_order_is_decided_in_this_method": false}, "notes_on_the_results": {"notes": ["In the calculated order, spins are opposed in 2/3 of the Mn–Mn pairs at 5.35 Å and in half at 5.40 Å. The real crystal's pattern can be another.", "The easiest direction is [−0.18 1 0.67]. Spins along [0.15 1 −0.91] cost 0.74 meV per magnetic atom more, and along [0.76 0.06 1], the hardest, 0.93. The barrier between the first two is K = 1.07 MJ/m³. The order has less symmetry than the crystal, and this is for the domain whose spins are reversed by the shortest step along [1 −1 0] and kept by that along [110].", "In meV per magnetic atom, the energy along [0.15 1 −0.91] less that along [−0.18 1 0.67] is made of +0.75 from spin–orbit coupling in second variation and −0.01 from the dipolar fields between the atoms (without a sample's shape). Half the change in each element's spin–orbit energy is Ca +0.00, Mn +0.00, Pt +0.49, O −0.01. That splits what two elements cause together equally between them, and would add up to the first part if second order were exact. Here the shares add up to +0.48, which is far from it, so they are at best a rough guide to which element causes the anisotropy.", "Orbital moments are means over a site's atoms, projected on orthogonalised (Löwdin) atomic orbitals, in second variation, and positive where parallel to the atom's spin.", "The dipolar part is summed over the spin density of the run without spin–orbit coupling. It leaves out each atom's field on itself, taking an atom to be all the points that lie nearest to it.", "In its projected form, r²SCAN sees the spin density only along the direction that is being tested, so a tilt of the spins away from that direction has no exchange field.", "The finest k-mesh has 512 points, with a smearing of 0.05 eV. The directions are compared by their free energies at that smearing. The PAW data and the cutoff, of 627 eV, are the defaults of the DFT code.", "The remaining notes are on the crystal's structure and ground state.", "The magnetic order is undecided, since the lowest states are too close to rank with confidence.", "The gap depends on the order: in r²SCAN+U and on the same k-points, another state, with a net moment of 3.0 μB per formula unit, has a gap that is 0.17 eV narrower."]}, "run_times": {"this_property": ["r²SCAN single point (20 atoms, 64 k-points, spin-polarised): 36 s on 4 vCPUs (Intel Xeon).", "NumPy and SciPy, dipolar sum over the spin density: 13 s on 4 vCPUs (Intel Xeon).", "r²SCAN single point with force-theorem magnetic anisotropy, continued from the converged state, 2 runs (20 atoms, 64 k-points, spin-polarised): 2.6 min and 12 min (512-point k-mesh for the non-self-consistent bands) on 4 vCPUs (Intel Xeon).", "Together these used 63 vCPU-minutes."]}}